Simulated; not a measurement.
{"formula": "CoCl2", "space_group": "R-3m", "property": "the electronic and static permittivities, Born charges and optical vibrations at Γ", "method": {"name": "the dielectric response, starting from the crystal as relaxed in r²SCAN", "program": "our DFT code", "run_in": "r²SCAN, with HSE06's ε∞", "as_run": ["Our DFT code calculated the vibrations at Γ and the Born charges in r²SCAN, from the forces and the Berry phases with atoms moved, for the relaxed crystal, in its magnetic order. Perturbation theory here doesn't take that functional with spin, so the electronic permittivity is HSE06's, on the same structure. In our tests HSE06's electronic permittivity was 5% below the measured one in MnO, and 7 to 25% below PBEsol+U's in four oxides."], "by_quantity": ["birefringence: HSE06, on the structure from r²SCAN, of the electrons alone, at long wavelengths; in size", "electronic permittivity: HSE06, on the structure from r²SCAN", "refractive index: HSE06, on the structure from r²SCAN, of the electrons alone, at long wavelengths"], "in_general": "Perturbation theory gives the electronic permittivity and, except in most magnets, the Born charges. Where it can't take the ground state's functional, another stands in. Harmonic vibrations give the ions' part. Against measurements, r²SCAN's electronic permittivity was typically 5% off (HSE06's 2%), at worst 31% high or 66% low, and the top frequency 3%. Across 120 crystals, r²SCAN's static permittivity was typically 4% off below 20, and 21% above. Our DFT code gives the electrons' response and force constants. A repeat uses VASP. Our own scripts take slopes where runs give only forces or Berry phases, impose symmetry and sum rules, find the modes, and apply Gonze and Lee's formulas."}, "notes": ["Our DFT code calculated the vibrations at Γ and the Born charges in r²SCAN, from the forces and the Berry phases with atoms moved, for the relaxed crystal, in its magnetic order. Perturbation theory here doesn't take that functional with spin, so the electronic permittivity is HSE06's, on the same structure. In our tests HSE06's electronic permittivity was 5% below the measured one in MnO, and 7 to 25% below PBEsol+U's in four oxides."], "values": {"electronic_permittivity": "3.27 (in HSE06, on the structure from r²SCAN)", "static_permittivity": 5.2, "refractive_index": "1.808 (in HSE06, on the structure from r²SCAN)", "birefringence": "0.225 (in HSE06, on the structure from r²SCAN)", "lowest_optical_vibration_at_Γ_in_cm⁻¹": "161 (in r²SCAN)", "highest_vibration_at_Γ_without_the_longitudinal_shift_in_cm⁻¹": "250 (in r²SCAN)", "highest_vibration_at_Γ_with_the_longitudinal_shift_in_cm⁻¹": 287}, "structure": {"cell": {"a": 3.548, "c": 17.922}, "sites": [["Co", "3a", 0, 0, 0], ["Cl", "6c", 0, 0, 0.2597]], "relaxed_in": "r²SCAN", "starting_structure": "a measured one from the Crystallography Open Database"}, "notes_on_the_results": {"notes": ["Electronic permittivity ε∞, with the ions held: 3.53 in the plane of a and b and 2.74 along c, with a mean of 3.27. Well below the gap and above the vibrations, the mean gives a refractive index of 1.808, and the birefringence is 0.225, with the lower index for a field along c.", "Born charges in e, as means over directions: Co +1.93 (principal values +1.17, +2.31 and +2.31), Cl −0.96 (principal values −1.15, −1.15 and −0.59).", "Static permittivity, with the ions free and the cell held: 6.19 in the plane of a and b and 3.29 along c, with a mean of 5.23. Of the 1.96 that the ions add to the mean, 1.77 comes from the vibration at 217 cm⁻¹ (kinetic energy 55% Co and 45% Cl) and 0.18 from that at 242 cm⁻¹ (55% Co and 45% Cl). The polar vibrations' mean frequency, weighted by what each adds and taken over inverse squares, is 219 cm⁻¹.", "Optical vibrations at Γ, without the longitudinal shift, in cm⁻¹: 161 (×2), 217* (×2), 242*, 250. Those marked * are infrared-active. The lowest one's kinetic energy is 100% Cl, and the highest one's 100% Cl. With the field that a long polar wave brings, the highest frequency in any direction is 287 cm⁻¹, and that vibration's kinetic energy is 55% Co and 45% Cl.", "For comparison, the crystal was relaxed again and calculated wholly in PBEsol, with a U of 3.32 eV on Co. Its volume there is 1.8% larger. That gives a mean electronic permittivity of 3.62 and a static one of 5.38, with the lowest vibration at 163 cm⁻¹."]}, "run_times": {"this_calculation": ["Our DFT code, r²SCAN finite-difference Γ-point phonons with their ground state (6 atoms, 128 k-points, spin-polarised): 37 s on 16 vCPUs (AMD EPYC).", "Our DFT code, r²SCAN single point with Berry-phase polarisation (6 atoms, 8×8×8 k-mesh, spin-polarised): 2.6 min on 4 vCPUs (Intel Xeon).", "Our DFT code, r²SCAN single point with Berry-phase polarisation, 3 runs (6 atoms, 8×8×8 k-mesh, spin-polarised): 38 to 42 s each on 16 vCPUs, summing to 2.0 min.", "Our DFT code, HSE06 single point (6 atoms, 49 k-points, spin-polarised): 21 s on 16 vCPUs (Intel Xeon).", "Our DFT code, HSE06 DFPT permittivity and Born charges with their ground state (6 atoms, 49 k-points, 64-point k-mesh for the field's response in a reduced basis, 280-point k-mesh for the sum of the electric susceptibility, 4×4×4 k-mesh for the exact exchange in that response, spin-polarised): 32 min on 32 vCPUs (AMD EPYC).", "Our DFT code, PBEsol+U single point, 4 runs (6 atoms, spin-polarised): from 2 s (49 k-points, light settings) to 9 s (100 k-points) on 4 vCPUs (Intel Xeon), summing to 17 s.", "Our DFT code, PBEsol+U search for the lowest filling of the orbitals, 2 runs (6 atoms, 16 k-points, spin-polarised, light settings): 1 to 8 s each on 4 vCPUs (Intel Xeon).", "Our DFT code, PBEsol+U relaxation, 2 runs (6 atoms, spin-polarised): 21 s (289 k-points, 2 steps) and 35 s (100 k-points, 10 steps) on 4 vCPUs (Intel Xeon).", "Our DFT code, PBEsol+U single point with band energies, 2 runs (6 atoms, 289 k-points, spin-polarised): 11 s (bands at 21 k-points) and 14 s (bands at 60 k-points) on 4 vCPUs (Intel Xeon).", "Our DFT code, PBEsol+U DFPT Γ-point phonons, permittivity and Born charges with their ground state (6 atoms, 128 k-points, 128-point k-mesh for the field's response in a reduced basis, 576-point k-mesh for the sum of the electric susceptibility, spin-polarised): 3.5 min on 16 vCPUs (Intel Xeon).", "Together these used 19 vCPU-hours."]}}